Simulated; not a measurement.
{"defect": "H in place of O", "place": "9.2 Å from the electrode's outer plane at interface 1, in the amorphous SiO₂", "stack": "amorphous SiO₂ between Mo(110) electrodes with 1.8 more O per nm²", "series": ["H in place of O, in a stack of amorphous SiO₂ between Mo(110) electrodes with 1.8 more O per nm², by its depth", "Impurities in place of O in the middle of the oxide, in a stack of amorphous SiO₂ between Mo(110) electrodes with 1.8 more O per nm², by the element", "H in place of O in the middle of the oxide, for amorphous SiO₂ between electrodes, by the electrode"], "model": "The clean cell has 210 atoms and an area of 112 Å², with sides of 10.3 and 10.9 Å. It repeats the electrode and the oxide with no vacuum, so it's a shorted capacitor with two interfaces, whose outer planes of metal are 19.5 Å apart. The electrode is 5 atomic planes of bcc Mo(110). It has r²SCAN's lattice. The oxide has 2 O atoms beyond its formula for each interface. The learned potential PET-MAD melted the oxide and cooled it over 19 ps to its bulk's density, with springs that kept the electrode whole, the silica fully bonded and the layers from mixing. r²SCAN took the lowest of 2 such stacks, tried 14 local disturbances on it (none of the last round lowered it by over 0.06 eV), and relaxed its atoms and period. It is one model, and a real interface has many structures. A barrier comes from a straight line through the oxide's inner potentials, extended towards the metal, though in a glass they can bend. ", "method": "Plane-wave PAW DFT, with waves that fade out about a cutoff of 510 eV and end at 561, a shifted 2×2×1 k-mesh and 0.2 eV of Gaussian smearing, extrapolated to none. The meta-GGA r²SCAN and the screened hybrid HSE06 each relaxed all the atoms, and the meta-GGA LAK is a single point on r²SCAN's structures. Each functional's last run had a search for lower electronic states, and a free spin unless a note says otherwise. A hybrid gives the oxide the widest gap of these, and is the least suited to the metal. The learned potential PET-MAD relaxed 14 starts at this site. r²SCAN relaxed 3 of the resulting forms, and then the lowest with its ions moved as for a higher and a lower charge. HSE06 began from r²SCAN's lowest, from any near rival of another charge, and with those moves if a level lay near the Fermi level. Before r²SCAN's lowest form was chosen, another learned potential relaxed 64 distortions of the best so far, and r²SCAN relaxed 3 of the new forms that it gave. The lattice is the clean stack's. Every formation energy includes r²SCAN's step to a 4×4×1 mesh, which is −0.02 eV. The oxide's band edges are its bulk's in the same functional, lined up by the potential at its inner atoms. A glass's lie in the tails of its bands. The cell is neutral, so any charge on the defect comes from the electrodes, whose Fermi level sets it. Every value is for this cell's 8.9 × 10¹³ defects per cm², with no correction to a lone defect. Inside the oxide that density favours smaller charges, lowers a positive defect's levels and raises a negative one's. No value has vibrations or temperature.", "known_errors": "Against 10 measured barriers for electrons, in stacks with stoichiometric interfaces, HSE06 was 1.34 eV off on average (42% of their size), mostly too low. That failed our check, as it did no better between like cases than predicting no change. Against 8 measured barriers for electrons, in stacks with oxidised interfaces, HSE06 was 0.80 eV off on average (25% of their size), mostly too low. That failed our check, as it did no better between like cases than predicting no change. A defect's shift of the barrier had the measured sign in 9 of 9 cases in HSE06, as a median over sites, though 7 of those medians were under 0.1 eV. No formation energy or size of a shift was checked. Where this model's barriers differ from a real gate's, a defect inside the oxide can take another charge there, and its energy differs by about its charge times that. In r²SCAN, doubling the cell's area (at one k-point) lowered the formation energies of charged defects inside the oxide by 0.07 to 0.21 eV in HfO₂ (four cases, averaging 3.5% of their mean size) and by 0.4 to 0.5 eV in SiO₂ (three, 23%). It moved two in amorphous Al₂O₃ by −0.1 and +0.7 eV, the second of which had rebuilt the small cell's glass, and two at an interface by up to 0.06 eV. A harder search, from other random starts, agreed within 0.02 eV in 22 of 23 sampled cases, and lowered one O vacancy in a glass by 1.4 eV (23%). Both used only PET-MAD. Further starts from another learned potential lowered 5 of 50 cases by over 0.1 eV, by a median of 0.4 eV (19%) and up to 4.8, and the method says whether this case had those. No search annealed, so a lower form can still be missed, above all in a glass.", "notes": ["In r²SCAN the bonding also changed over 5 Å from the defect (Mo7–O154 and Mo11–O122), which is particular to this model, and the bands' shifts include that dipole."], "conventions": "A formation energy exchanges atoms with H₂ molecules and O₂ molecules. Edges and peaks count from the Fermi level, and the near atoms' places from the defect, with z rising through the oxide from interface 1 to 2. The barrier runs from the Fermi level to the oxide's conduction edge, and HSE06's is for its own relaxed stack. The bands' shift fades towards a far electrode because the two are shorted. A peak is one in the density of Kohn–Sham states on the oxide's atoms near the defect, between −5 and +2.8 eV, and isn't a charge transition level. An orbital of both spins that lay wholly on those atoms would count as two states. The defect's charge state counts from the clean site, and is inferred from the count of electrons, the spin and the electrode's gain of Bader electrons, where those agree. Other charge states are given if they were found within 0.7 eV in r²SCAN, or 0.35 in HSE06. The electrode's gain is a tenth to four fifths of the charge, since the oxide's polarisation offsets part of it, and its outer layer can take part.", "the_site_in_the_clean_stack_in_r²SCAN": [{"atom": "O148", "bonds_angstrom": ["Si 1.60", "Si 1.61"], "bader_charge": -1.68}], "formation_energy_eV": {"HSE06": 6.42, "LAK": 6.24, "r²SCAN": 6.42}, "inferred_charge_state": {"HSE06": "0", "LAK": "0", "r²SCAN": "0"}, "other_charge_states_found_eV_higher": {"LAK": {"+1": 0.82}, "r²SCAN": {"+1": 0.62}}, "electron_barrier_of_the_clean_interface_eV": {"HSE06": 2.97, "LAK": 2.46, "r²SCAN": 2.7}, "agreement_of_the_functionals": {"formation_energy": "the same sign in all, with a spread of 0.18 eV, or 3% of its mean size"}, "relaxed_structure": {"HSE06": {"bonds_angstrom": {"H211": {"Si140": 1.45}}, "largest_move_of_a_host_atom_angstrom": {"within 5 Å": 1.06, "beyond": 0.22}, "near_atoms_angstrom": {"H211": [0.0, 0.0, 0.0], "Si140": [1.14, -0.67, 0.59], "O100": [-1.1, 1.89, 0.92], "O196": [0.77, -2.23, 0.75], "O205": [2.39, -0.56, -0.43], "O126": [1.57, 0.01, 2.02], "Si151": [-0.77, 2.79, -0.44], "O147": [-1.41, 2.0, -1.71], "O198": [-2.38, -0.3, 1.92], "Si84": [-2.26, 1.33, 1.93], "O97": [0.75, 3.07, -1.03], "O99": [-3.58, 0.87, -0.85], "Si171": [-2.82, 1.4, -2.19], "Si123": [3.96, -0.6, -0.06], "Si89": [0.79, -3.82, 0.98], "O120": [-2.49, 0.2, -3.2], "Si135": [1.93, -0.22, 3.59]}}, "r²SCAN": {"bonds_angstrom": {"H211": {"Si140": 1.45}}, "new_bonds_between_host_atoms_angstrom": {"Mo7–O154": 2.26, "Mo11–O122": 2.45}, "largest_move_of_a_host_atom_angstrom": {"within 5 Å": 1.04, "beyond": 0.62}}}, "other_minima_without_the_electronic_search": {"HSE06": [{"eV_higher": 0.47, "bonded_to": "one Si"}], "r²SCAN": [{"eV_higher": 0.15, "bonded_to": "one Si", "spin_in_the_oxide_muB": 1.0}, {"eV_higher": 0.23, "bonded_to": "one Si", "spin_in_the_oxide_muB": 1.0}, {"eV_higher": 0.62, "bonded_to": "one Si"}, {"eV_higher": 1.07, "bonded_to": "one O"}]}, "electrons": {"HSE06": {"oxide_edges_nearest_the_defect_in_the_clean_stack_eV": {"valence": -4.59, "conduction": 2.88}, "those_edges_as_the_layer_of_defects_shifts_them_eV": {"valence": -4.62, "conduction": 2.85}, "peaks_that_it_adds_in_that_gap": [{"eV": -1.52, "state": "filled", "states_on_the_near_atoms": 0.9, "mostly_on": ["Si151", "O100", "O97"]}, {"eV": 1.68, "state": "empty", "states_on_the_near_atoms": 0.8, "mostly_on": ["Si151", "O100", "O97"]}], "bader_electrons_gained_by_the_electrode": -0.01, "bader_charges": {"H211": -0.68, "Si140": 3.22}, "their_changes_from_the_clean_stack": {"Si140": -0.13}, "spin_on_the_near_atoms_muB": 0.88, "shift_of_the_oxide's_bands_eV_by_distance_from_that_interface": {"4 Å": -0.03, "6 Å": -0.02, "10 Å": -0.03, "13 Å": 0.02, "16 Å": 0.01}}, "LAK": {"oxide_edges_nearest_the_defect_in_the_clean_stack_eV": {"valence": -3.83, "conduction": 2.39}, "those_edges_as_the_layer_of_defects_shifts_them_eV": {"valence": -3.9, "conduction": 2.32}, "peaks_that_it_adds_in_that_gap": [{"eV": -1.24, "state": "filled", "states_on_the_near_atoms": 0.9, "mostly_on": ["Si151", "O100", "O97"]}, {"eV": 1.66, "state": "empty", "states_on_the_near_atoms": 0.7, "mostly_on": ["Si151", "O100", "O97"]}], "bader_electrons_gained_by_the_electrode": -0.03, "bader_charges": {"H211": -0.72, "Si140": 3.28}, "their_changes_from_the_clean_stack": {"Si140": -0.11}, "spin_on_the_near_atoms_muB": 0.87, "shift_of_the_oxide's_bands_eV_by_distance_from_that_interface": {"4 Å": -0.03, "6 Å": -0.05, "10 Å": -0.07, "13 Å": -0.03, "16 Å": -0.01}}, "r²SCAN": {"oxide_edges_nearest_the_defect_in_the_clean_stack_eV": {"valence": -3.73, "conduction": 2.64}, "those_edges_as_the_layer_of_defects_shifts_them_eV": {"valence": -3.8, "conduction": 2.56}, "peaks_that_it_adds_in_that_gap": [{"eV": -1.09, "state": "filled", "states_on_the_near_atoms": 0.9, "mostly_on": ["Si151", "O100", "O97"]}, {"eV": 1.57, "state": "empty", "states_on_the_near_atoms": 0.8, "mostly_on": ["Si151", "O100", "O97"]}], "bader_electrons_gained_by_the_electrode": -0.03, "bader_charges": {"H211": -0.7, "Si140": 3.24}, "their_changes_from_the_clean_stack": {"Si140": -0.12}, "spin_on_the_near_atoms_muB": 0.87, "shift_of_the_oxide's_bands_eV_by_distance_from_that_interface": {"4 Å": -0.03, "6 Å": -0.05, "10 Å": -0.07, "13 Å": -0.03, "16 Å": -0.01}}}, "run_times": ["search of the defect's forms with the learned potential PET-MAD (210 atoms): 256 s on 16 vCPUs (AMD EPYC).", "relaxation with r²SCAN, 4 runs (210 atoms): 91 to 2,335 s each on 16 vCPUs (AMD EPYC, Intel Xeon, Intel Xeon Platinum 8488C).", "single point with r²SCAN, 2 runs (210 atoms): 262 to 538 s each on 16 vCPUs (AMD EPYC).", "relaxation with r²SCAN, 6 runs (210 atoms): 19 to 36 s each on one H100.", "relaxations with a learned potential, and not DFT (210 atoms): 11 s on one shared H100.", "single point with r²SCAN, 3 runs (210 atoms): 25 to 34 s each on one H100.", "single point with HSE06, 2 runs (210 atoms): 164 to 191 s each on one H200.", "relaxation with HSE06, 4 runs (210 atoms): 43 to 61 s each on one H100.", "single point with HSE06 (210 atoms): 149 s on one H100.", "single point with LAK (210 atoms): 1,260 s on 16 vCPUs (AMD EPYC).", "single point with LAK, 2 runs (210 atoms): 36 to 54 s each on one H100."]}